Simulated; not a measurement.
{"formula": "Hf2AuAl3", "space_group": "R-3m", "property": "optical response and colour of a metal", "method": {"name": "r²SCAN", "program": "dft", "known_error": "In our tests on 21 metals, its reflectance near 633 nm missed the measured one by 4 percentage points in the median, but by 19 to 28 in copper, TiN and AuAl₂, and in an earlier test by 38 in VN."}, "notes": ["The spectrum is that of independent particles, without local fields or spin–orbit coupling. The free electrons' damping isn't calculated, but taken as 0.1 eV. The transitions between bands are smeared by 0.1 eV, and their lifetimes, which would smooth peaks and dips, are left out.", "A reflectance is a flat surface's at normal incidence, and the colour is that of its mirror reflection in daylight. They and ε are means over polarisations. The film is free-standing and has that mean ε, and the sunlight is AM1.5G. The sphere is far smaller than the wavelength, and a value for a range is a mean over photon energy.", "These are the figures of the magnetic order that is given, and can change much with that order. The plasma energy and colour can be far off if the moments are false.", "The lowest plasmon is taken as the first energy at which ε₁ rises through zero with an ε₂ under 2, or under 5 if that zero is sharp. The strongest peak of energy loss can lie far higher. Over 8 eV ε₁ often grazes zero, so the plasmon can be many eV wide, and another zero could have counted. Its energy hasn't been tested against measurement."], "caution": "The crystal's structure or ground state is in some doubt; see the notes after the results.", "values": {"unscreened_plasma_energy_of_free_electrons_eV": 3.84, "least_unscreened_plasma_energy_over_polarisations_eV": 3.72, "polarisation_of_plasmon_and_onset": "none, as they are those of the mean ε", "lowest_plasmon_eV": 17.48, "interband_onset_eV": null, "reflectance_percent": {"450 nm": 47, "550 nm": 54, "633 nm": 53, "650 nm": 53}, "permittivity_at_633_nm": {"ε1": 2.3, "ε2": 20}, "interband_ε2": {"0.5 eV": 49, "0.75 eV": 45, "1 eV": 30, "1.25 eV": 26, "1.5 eV": 24, "2 eV": 20, "3 eV": 13, "5 eV": 13}, "colour_CIELAB": {"L*": 78, "a*": -2, "b*": 5, "C*": 6}, "sunlight_absorbed_by_an_opaque_piece_percent": 44, "daylight_through_a_10_nm_film_percent": 22, "width_of_hyperbolic_range_eV": 0.0, "absorption_of_a_small_sphere_in_water_um2_per_um3": {"400 to 700 nm": 15, "700 to 1350 nm": 5.3}, "mean_interband_ε2_from_800_to_2500_nm": 33}, "structure": {"cell": {"a": 5.302, "c": 12.744}, "sites": [["Hf", "6c", 0, 0, 0.3768], ["Au", "3a", 0, 0, 0], ["Al", "9d", 0.5, 0, 0.5]], "relaxed_in": "r²SCAN", "starting_structure": "a calculated one from the Materials Project"}, "ground_state": {"method": "r²SCAN", "program": "dft", "energy_above_hull_meV_per_atom": 0, "magnetic_order": "ferromagnetic"}, "notes_on_the_results": {"notes": ["The free electrons' plasma energy is 3.84 eV (3.7 across c and 4.1 along c). The mean ε₁ first rises through zero at 1.17 eV, but with an ε₂ of 27 that is too damped to count as a plasmon. The lowest zero that is sharp, or has little loss, is the plasmon at 17.48 eV.", "The mean ε₂ of the transitions between bands is already over 1 at 0.3 eV, the lowest energy that is looked at, so no onset is given. A clear window, in which it stays under 1 just above the plasmon, is looked for only where the plasmon lies under 5 eV.", "At 633 nm, by axis, ε is −0.94 + 20i across c and 8.8 + 22i along c. Depending on the polarisation, it reflects 54% across c and 51% along c, a contrast of 4 points by the unrounded values.", "The absorption of a small sphere of it in water has no strong, clear peak between 0.5 and 5 eV, but rises to 40 μm² per μm³ by 5 eV. The sphere's plasmon needs ε₁ near −3.5 and a small ε₂.", "From 4.39 eV to 4.99 eV, ε₁ is negative for one polarisation and positive for another, and that is the widest of several such stretches. But to count as hyperbolic it has to be larger in size than ε₂ in both, and no such range is 0.05 eV wide. Within that stretch it comes nearest at 4.64 eV, where ε is 3.3 + 11i across c and −2.2 + 12i along c.", "The remaining notes are on the crystal's structure and ground state.", "DFT often gives a metal weak moments that the real one lacks, so this one's may not be real."]}, "run_times": {"this_property": ["r²SCAN single point with independent-particle optics (6 atoms, 1,024 k-points, 83 bands, k·p interpolation between the k-points, spin-polarised): 1.7 min on 4 vCPUs (AMD EPYC)."]}}